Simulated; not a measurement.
{"formula": "VRu3Si", "space_group": "Cmcm", "property": "orbital make-up of the electronic states", "method": {"name": "r²SCAN, with Löwdin's projections of the states", "program": "our DFT code", "known_error": "In our tests on 61 crystals, our DFT code and VASP agreed within 0.05 eV on a centre and 1 point on a share nine times in ten, but another choice of orbitals often changes a share by 10 to 60% of itself, and typically moves a centre by 0.1 eV, or by 0.3 for an early metal's d and 0.7 for a metal's p."}, "notes": ["Our DFT code projects the states on free atoms' orbitals, made orthogonal by Löwdin's method, and our own script averages over energy, so counts and shares are approximate.", "A shell's centre is the mean energy of the middle 80% of its filled states, over all its element's atoms, and its marks are the means around their 10% and 90% points. Its count includes its share of the bonds, so a formally empty shell has one too.", "Energies are from the Fermi level, and states are counted down to −12 eV, or −17 for V 3d and Si 3p. A shell may have gaps between its marks, so its centre is a mean and needn't be a level. Weight in a distant band can pull a mark far out, and the centre too.", "Densities of states are of both spins, and are converged to about 5%, except beside narrow peaks and in dips. Those at the Fermi level are averaged over about 0.1 eV, so beside a steep edge they take in its tail.", "The rest of the states lies in shells that aren't named, such as most elements' outer s, or in no orbital, as between the atoms. Most metals' empty p shells aren't projected on, so their neighbours' counts and shares take in part of that weight."], "structure": {"cell": {"a": 4.131, "b": 15.341, "c": 4.126}, "sites": [["V", "4c", 0, 0.1482, 0.25], ["Ru", "4c", 0, 0.5616, 0.25], ["Ru", "4c", 0, 0.7497, 0.25], ["Ru", "4c", 0, 0.9375, 0.25], ["Si", "4c", 0, 0.3463, 0.25]], "relaxed_in": "r²SCAN", "starting_structure": "a calculated one from the Alexandria database"}, "values": {"filled_shells": {"V 3d": {"electrons_per_atom": 3.7, "centre_eV": -3.13, "lower_mark_eV": -5.5, "upper_mark_eV": -1.0}, "Ru 4d": {"electrons_per_atom": 7.4, "centre_eV": -3.11, "lower_mark_eV": -5.6, "upper_mark_eV": -0.9}, "Si 3p": {"electrons_per_atom": 2.8, "centre_eV": -4.92, "lower_mark_eV": -6.6, "upper_mark_eV": -1.9}}, "states_at_the_fermi_level_per_eV_per_atom": 0.51, "mean_states_per_eV_per_atom_in_ranges_from_the_fermi_level": {"−1.5 to 0 eV": 0.7, "−0.3 to 0 eV": 0.63, "0 to 0.3 eV": 0.45, "0 to 1.5 eV": 1.2}, "shares_at_the_fermi_level_percent": {"Ru 4d": 75, "V 3d": 15, "Si 3p": 3, "the rest": 7}, "states_at_the_fermi_level_per_eV_per_atom_of_its_element": {"V 3d": 0.38, "Ru 4d": 0.64, "Si 3p": 0.071}}, "ground_state": {"method": "r²SCAN", "program": "our DFT code", "energy_above_hull_meV_per_atom": 62, "magnetic_order": "none"}, "notes_on_the_results": {"notes": ["Within 1.5 eV of the Fermi level the density of states, per eV and atom and averaged over about 0.1 eV, is highest (2.41) at +1.30 eV. Within 1.5 eV of the Fermi level it is lowest (0.37) at +0.40 eV."]}, "run_times": {"this_property": ["Our DFT code, r²SCAN single point with density of states (10 atoms, 9×9×9 k-mesh, 4,624-point k-mesh for the density of states): 70 s on 16 vCPUs (Intel Xeon)."]}}